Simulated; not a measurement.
{"formula": "Mn2SnS4", "space_group": "Cmmm", "property": "surface energy and band edges", "of": {"face": "(1 1 0)", "termination": "half a plane of Mn, with 2 S at 1.54 Å beneath it as cut"}, "method": {"name": "r²SCAN on a slab, with HSE06 for the band edges that are marked so", "program": "dft", "known_error": "Magnets with a gap are untested, and on ten faces of other crystals ionisation energies were on average 0.8 eV too low in r²SCAN and 0.4 eV off in HSE06, and up to 1.7 and 1.1 too low."}, "notes": ["The slab was started in the crystal's magnetic order, and no other was tried at the face.", "The moments are sizes, for each element's outermost atoms, however deep those lie. Each is within a sphere whose radius is about 0.4 of its atom's shortest bond, so a change in that bond at the face changes the value by that alone.", "The cut leaves half of one plane on each side, and a face that ends in a whole plane can have very different values.", "The cut breaks 12.8 Mn–S (2.60 to 2.61 Å) bonds per nm², for the two new faces together.", "The slab's atoms weren't shaken in DFT, so any distortion that orders the orbitals at the face may have been missed. In our tests with a U on six faces whose ions have a choice of orbitals, shaking lowered two surface energies, by 12 and 23%.", "The slab is bare and stoichiometric. A learned potential (PET-OMat) chose its cut and starting positions, from which r²SCAN relaxed it, with its middle held. A reconstruction may have been missed.", "The values leave out spin–orbit coupling.", "The remaining notes are on the crystal's structure and ground state.", "r²SCAN can choose the wrong magnetic order, or give one to a crystal that really has none."], "caution": "The crystal's structure or ground state is in some doubt; see the notes after the results.", "values": {"surface_energy_J_per_m2": 0.54, "ionisation_energy_eV": 4.56, "electron_affinity_eV": 3.94, "ionisation_energy_hse06_eV": 5.06, "electron_affinity_hse06_eV": 3.62, "gap_at_face_eV": 0.62, "tensile_surface_stress_averaged_over_directions_N_per_m": -0.5, "outer_atoms_move_out_from_slab_middle_A": {"Mn": -0.6}, "moment_within_spheres_of_topmost_atoms_μB": {"Mn": 4.0}, "their_moment_within_spheres_in_the_crystal_μB": {"Mn": 4.33}}, "structure": {"cell": {"a": 7.361, "b": 10.434, "c": 3.666}, "sites": [["Mn", "4e", 0.25, 0.25, 0], ["Sn", "2c", 0.5, 0, 0.5], ["S", "4g", 0.2564, 0, 0], ["S", "4j", 0, 0.2559, 0.5]], "relaxed_in": "r²SCAN", "starting_structure": "a calculated one from the Materials Project", "slab": {"atoms": 56, "thickness_A": 24.1, "surface_cell": {"a": 6.38, "b": 7.33, "gamma": 90.0}}}, "ground_state": {"method": "r²SCAN", "program": "dft", "energy_above_hull_meV_per_atom": 19, "magnetic_order": "antiferromagnetic"}, "notes_on_the_results": {"notes": ["Another cut of this face gives 0.82 J/m².", "The remaining notes are on the crystal's structure and ground state.", "Without a U, the gap in r²SCAN of a compound with moments on an open d shell can be several times too narrow."]}, "run_times": {"this_property": ["The learned potential PET-OMat, first guess at the structure, which DFT may not use (7 atoms): 8 s on 4 vCPUs (Intel Xeon).", "The learned potential PET-OMat, screening and relaxations of candidate slabs, 3 runs (at most 96 atoms): from 51 s (1 face) to 5.2 min (13 faces) on 16 vCPUs (AMD EPYC), summing to 7.1 min.", "r²SCAN relaxation in a fixed cell, 10 runs (spin-polarised, cell with vacuum): from 35 s (21 atoms, 21 k-points, 5 steps) to 1.7 min (56 atoms, 12 k-points, 6 steps) on 16 vCPUs (AMD EPYC), summing to 11 min.", "r²SCAN single point, 18 runs (spin-polarised): from 10 s (14 atoms, 96 k-points) to 84 s (56 atoms, 16 k-points, cell with vacuum) on 16 vCPUs (AMD EPYC), summing to 12 min.", "r²SCAN single point, 3 runs (spin-polarised): from 18 s (7 atoms, 224 k-points) to 48 s (21 atoms, 15 k-points, cell with vacuum) on 4 vCPUs (AMD EPYC), summing to 93 s.", "r²SCAN single point with band energies, 5 runs (spin-polarised, cell with vacuum): from 68 s (42 atoms, 16 k-points, bands at 20 k-points) to 2.5 min (56 atoms, 16 k-points, bands at 20 k-points) on 16 vCPUs (AMD EPYC), summing to 9.2 min.", "r²SCAN single point with band energies, 2 runs (7 atoms, bands at 1 k-point, spin-polarised): 10 s (54 k-points) and 15 s (128 k-points) on 4 vCPUs (AMD EPYC).", "HSE06 single point with band energies (7 atoms, 54 k-points, bands at 4 k-points, spin-polarised): 22 s on 16 vCPUs (AMD EPYC).", "HSE06 single point, 4 runs (spin-polarised, cell with vacuum): from 9.6 min (21 atoms, 15 k-points) to 68 min (42 atoms, 9 k-points) on 16 vCPUs (AMD EPYC), summing to 2.7 h.", "HSE06 single point, unfinished (42 atoms, 10 k-points, spin-polarised, cell with vacuum): 5.0 h on 16 vCPUs (AMD EPYC).", "Together these used 134 vCPU-hours.", "These runs were for 5 cuts of its faces together."]}}